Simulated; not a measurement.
{"formula": "BiSBr", "space_group": "Pnma", "property": "relaxed structure and ground state", "method": {"name": "optB88-vdW", "program": "VASP 6.6.1", "in_general": "The crystal is relaxed with density functional theory in VASP, a plane-wave PAW code, using optB88-vdW, a nonlocal van der Waals functional, with spin. DFT starts from a learned potential's guess (PET-MAD or PET-OMat) where that lies near the starting structure, and from the starting structure too where the guess goes far. A few collinear magnetic orders are tried wherever a moment survives, and the relaxation keeps the starting symmetry unless such an order lowers it. All this is at 0 K, for perfectly ordered crystals, without zero-point energy, spin–orbit coupling or a Hubbard U. VASP gives the energies, forces and stresses, and our own optimiser moves the atoms and the cell, with the stress corrected for the finite cutoff.", "caveats": ["Spin–orbit coupling, which is left out, may narrow this gap. In our tests on 266 insulators with bismuth, pooled over methods from PBE and r²SCAN to hybrids and G₀W₀, it took 0.45 eV off the gap in the median, and up to 1.7."]}, "structure": {"cell": {"a": 8.286, "b": 4.092, "c": 9.905}, "sites": [["Bi", "4c", 0.1373, 0.25, 0.1322], ["S", "4c", 0.333, 0.25, 0.4479], ["Br", "4c", 0.0111, 0.25, 0.6733]], "relaxed_in": "optB88-vdW", "starting_structure": "a calculated one from the Materials Project", "before_relaxation": {"space_group": "Pnma", "cell": {"a": 8.39, "b": 4.085, "c": 10.011}, "sites": [["Bi", "4c", 0.128, 0.25, 0.1326], ["S", "4c", 0.3347, 0.25, 0.4524], ["Br", "4c", 0.0126, 0.25, 0.6789]]}}, "values": {"volume_Å3_per_atom": 27.99, "density_g_per_cm3": 6.35, "formation_energy_eV_per_atom": -0.603, "band_gap_eV": 1.88, "least_direct_gap_eV": 1.91, "magnetic_order": "none"}, "notes_on_the_results": {"notes": ["Relaxed BiSBr: space group Pnma, 12 atoms in the primitive cell, 27.99 Å³ per atom, 6.35 g/cm³", "Neighbours: Bi has 3 S (1 at 2.64 and 2 at 2.75 Å) and 4 Br (2 at 3.07 and 2 at 3.58 Å) [1 more S at 3.52 Å]. S has 3 Bi (1 at 2.64 and 2 at 2.75 Å). Br has 4 Bi (2 at 3.07 and 2 at 3.58 Å, the nearest two 84° apart).", "The strongest bonds, judged by their lengths, form chains, and the shortest contact between those is S–Br at 3.48 Å.", "Formation energy: −0.603 eV per atom, from rhombohedral Bi (space group R-3m), orthorhombic S₈ (space group Fddd) and solid Br₂ (space group Cmce).", "Magnetism: no moments survive from a start with parallel spins.", "Band gap (optB88-vdW): 1.88 eV, indirect, from a point near k = (0.4, 0, 0) to a point near k = (0.25, 0, 0.33). At their nearest, the two edges' k-points lie 0.24 Å⁻¹ apart. The least direct gap is 1.91 eV, at a point near k = (0.25, 0, 0.33). Spin–orbit coupling, which is left out, may narrow this gap. In our tests on 266 insulators with bismuth, pooled over methods from PBE and r²SCAN to hybrids and G₀W₀, it took 0.45 eV off the gap in the median, and up to 1.7. Here k is in the reciprocal axes of the conventional cell."]}, "run_times": {"this_calculation": ["VASP, optB88-vdW single point (12 atoms, 16 k-points, spin-polarised, light settings): 54 s on 16 vCPUs (Intel Xeon).", "The learned potential PET-OMat, finite-difference Hessian to precondition DFT's relaxation, 2 runs (12 atoms): 12 s each on 4 vCPUs (AMD EPYC).", "VASP, optB88-vdW relaxation, 2 runs (12 atoms): 4.1 min (72 k-points, 3 steps) and 7.2 min (16 k-points, 6 steps) on 16 vCPUs.", "VASP, optB88-vdW single point with band energies (12 atoms, 36 k-points, bands at 109 k-points): 4.7 min on 16 vCPUs (AMD EPYC).", "Together these used 4.5 vCPU-hours."]}}